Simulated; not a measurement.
{"formula": "BiSbO4", "space_group": "C2/c", "property": "point defect", "of": {"defect": "Cl on O's site", "site": ["O", "8f", 0.1879, 0.4599, 0.6828]}, "method": {"name": "HSE06 supercell at one k-point, with the atoms held where r²SCAN left them after a search in PBEsol, and corrected for its size", "program": "VASP 6.6.1, with our DFT code for the band gap and the permittivities, and pydefect 0.10.1 for the correction", "known_error": "Twenty donors' levels were 0.13 eV from measured ones on average, but the eight deeper than 0.1 eV were 0.3 off and the worst 1.2."}, "notes": ["Charges from +1 to −1 were calculated, in a supercell of 60 atoms whose images lie 9.5 Å apart. There, at one mean-value k-point, away from Γ, VASP relaxed eleven defect structures with PBEsol, and then, with r²SCAN, the best at each charge that the defect held. A relaxation stops, often at its first step in the second functional, once it is predicted to gain under 4 meV more in the first or 8 meV in the second, and that gain is counted. One that runs out of steps may have up to 50 meV left. The size correction (after Kumagai and Oba) uses a static permittivity of 15 to 25 by axis. Of two sites it is on the one that is lowest at a charge of +1, by 0.26 eV in PBEsol. Its other charges were started only there, and on another site its levels may differ.", "Only the nearest neighbours are listed, so longer bonds may be left out.", "In such a compound of Bi, HSE06's gap may be too wide as well as too narrow, and the levels' depths err with it.", "The remaining notes are on the crystal's structure and ground state.", "With spin–orbit coupling a gap in r²SCAN is usually too narrow, so it needn't be nearer the real one than the gap without."], "caution": "Some of these results are doubtful; see the notes after them.", "structure": {"cell": {"a": 12.056, "b": 4.917, "c": 5.507, "beta": 104.96}, "sites": [["Bi", "4e", 0, 0.2379, 0.25], ["Sb", "4c", 0.25, 0.25, 0], ["O", "8f", 0.0963, 0.0921, 0.9614], ["O", "8f", 0.1879, 0.4599, 0.6828]], "relaxed_in": "r²SCAN", "starting_structure": "a measured one from the Crystallography Open Database"}, "values": {"host_band_gap_eV": 4.29, "stable_charges": null, "transition_levels": [{"charges": "+1/-1", "above_valence_band_eV": null, "below_conduction_band_eV": null}]}, "ground_state": {"method": "r²SCAN", "program": "our DFT code", "energy_above_hull_meV_per_atom": 0, "magnetic_order": "none"}, "notes_on_the_results": {"notes": ["VASP then ran HSE06 on four of the defect's structures and on the perfect cell, with the atoms held. Those are the states that were stable in r²SCAN or might become so, and the hybrid hasn't tested any other charge. The valence-band top is the perfect cell's highest level, moved by r²SCAN's step from its k-point to the true top, and the gap of 4.3 eV is HSE06's by our DFT code. These values leave out spin–orbit coupling, which narrows the ground state's gap by 0.19 eV.", "As the Fermi level rises through the gap, the defect's charge seems to go from +1 to −1. (+1/−1) isn't settled: at a charge of 0, the study in r²SCAN, with self-interaction taken out, traps its electron, and the hybrid binds it less than that study does, and by under 0.6 eV if at all, on a structure from that study. Whatever that state's energy, the charges +1 and −1 cross 3.92 eV above the valence-band top and 0.37 eV below the conduction-band bottom, so the donor level is at least that deep. The charge of −1 may not be stable at all, since the state at a charge of 0 may lie lower.", "Counting from the valence-band top, the study from r²SCAN's energies, in the same gap, has (+1/0) at 3.77 eV; (0/−1) unsettled at 4.12 eV. That study's energy at a charge of 0 isn't plain r²SCAN's, whose self-interaction tends to spread a carrier. The trapped electron's energy is taken from its orbital, as calculated in the same structure without that carrier. Not all of that study's levels are settled.", "At a charge of +1, it has 2 Sb at 2.43 to 2.46 Å, 5 O at 2.77 to 2.90 Å and 2 Bi at 2.93 to 3.00 Å, where O had 2 Sb at 2.00 Å, 4 O at 2.62 to 2.87 Å and 2 Bi at 2.81 to 3.04 Å, and lies 0.3 Å off the site. At a charge of −1, it has 2 Sb at 2.39 to 2.65 Å, 4 O at 2.80 to 2.89 Å and 2 Bi at 2.85 to 2.89 Å, where O had 2 Sb at 2.00 Å, 3 O at 2.62 to 2.87 Å and 2 Bi at 2.81 to 3.04 Å, and lies 0.4 Å off the site.", "With self-interaction taken out, the study in r²SCAN traps an electron 0.53 eV from the conduction-band bottom, at a charge of 0. Methods can differ by half an eV or more on such a carrier, even on one structure.", "These further numbers aren't settled. A state at a charge of 0 isn't counted, since a carrier is bound less than in r²SCAN with its self-interaction taken out. If it is counted, then by HSE06's own states, at +1, 0 and −1, the metastable (+1/0) lies 0.14 eV below the conduction-band bottom.", "The remaining notes are on the crystal's structure and ground state.", "Without spin–orbit coupling, a wide gap in r²SCAN of an oxide of Bi is typically within about 10% of the measured edge of absorption."]}, "run_times": {"this_property": ["Our DFT code, r²SCAN single point (12 atoms, 60 k-points): 7 s on 4 vCPUs (AMD EPYC).", "Our DFT code, HSE06 single point with band energies (12 atoms, 48 k-points, bands at 1 k-point): 37 s on 16 vCPUs (AMD EPYC).", "Our DFT code, r²SCAN single point with band energies (12 atoms, 120 k-points, bands at 4 k-points): 11 s on 4 vCPUs (AMD EPYC).", "Our DFT code, r²SCAN DFPT Γ-point phonons, permittivity and Born charges with their ground state (12 atoms, 60 k-points, further k-points of its own for the field's response): 15 s on 16 vCPUs (AMD EPYC).", "pydefect, finite-size charge corrections, 16 runs: 2 to 3 s each on 4 vCPUs (AMD EPYC), summing to 36 s.", "Its runs, timed or not, include those on the perfect crystal, and the semilocal search for the defect's structures."]}}